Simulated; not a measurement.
{"formula": "LiCeHf2N4", "space_group": "Cmcm", "property": "relaxed structure and formation energy", "method": {"name": "r²SCAN", "program": "dft", "known_error": "On compounds other than oxides and halides in our tests, it missed measured formation enthalpies by 0.06 eV per atom and volumes by 1.6% on average. Its competing phases and elements may have used any of our builds. Put on one zero, their energies agreed within 0.13 meV per atom in nine of ten, but about one magnetic run in fifty ended in another state."}, "notes": ["A learned potential took the relaxation's first steps, and DFT finished it. No distortion of lower symmetry was looked for, except any that an order of spins or orbitals brings, so the crystal may be unstable against one.", "The values with spin–orbit coupling rest on a further run, with no atom moved and the spins started along c. All the others leave it out.", "The hull is built from a list of measured and predicted phases of these elements, in the same method. Most of those were relaxed by a learned potential and then loosely by DFT, which in a few left the potential's cell as it was.", "In our tests the cohesive energies of 22 transition metals missed by 0.4 eV per atom on average, and a compound carries its elements' errors in proportion.", "The states at the Fermi level are averaged over about 0.1 eV.", "A label such as N1 counts that element's sites, in the structure's order.", "The formation energy is relative to bcc Li, fcc Ce, hcp Hf and N₂ molecules.", "Our list of phases has no other structure of this formula, so none was compared.", "r²SCAN leaves the 4f electron of trivalent Ce at the Fermi level, which can make an insulator a metal. A partly filled 4f shell has several states in r²SCAN, and a calculation can end in one that is up to 0.1 eV per atom above the lowest.", "r²SCAN can give a metal moments that are too large, or that the real one lacks, and can choose the wrong order.", "The moment on Ce is the spin alone, without the orbital moment, which opposes the spin and is usually larger."], "caution": "Some of these results are doubtful; see the notes after them.", "structure": {"cell": {"a": 3.26, "b": 10.704, "c": 10.968}, "sites": [["Li", "4c", 0, 0.1609, 0.25], ["Ce", "4c", 0, 0.8929, 0.25], ["Hf", "8f", 0, 0.3668, 0.5567], ["N", "4a", 0, 0, 0], ["N", "4c", 0, 0.561, 0.25], ["N", "8f", 0, 0.2647, 0.111]], "relaxed_in": "r²SCAN", "before_relaxation": {"source": "a calculated one from the Alexandria database", "space_group": "Cmcm", "cell": {"a": 3.264, "b": 10.7, "c": 10.956}, "sites": [["Li", "4c", 0, 0.1586, 0.25], ["Ce", "4c", 0, 0.8911, 0.25], ["Hf", "8f", 0, 0.3677, 0.5558], ["N", "4a", 0, 0, 0], ["N", "4c", 0, 0.5568, 0.25], ["N", "8f", 0, 0.2662, 0.1125]]}}, "values": {"formation_energy_eV_per_atom": -1.756, "energy_above_hull_meV_per_atom": 4, "cohesive_energy_eV_per_atom": 6.43, "band_gap_eV": 0.0, "states_at_fermi_level_per_eV_per_atom": 0.21, "unenhanced_sommerfeld_coefficient_mJ_per_K2_per_mol_of_atoms": 0.5, "density_g_per_cm3": 9.72, "volume_Å3_per_atom": 11.96, "magnetic_order": "ferromagnetic", "kind_of_order_is_decided_in_this_method": false, "net_moment_μB_per_formula_unit": 0.77, "formation_energy_with_spin_orbit_eV_per_atom": -1.754, "band_gap_with_spin_orbit_eV": 0.0, "states_at_fermi_level_with_spin_orbit_per_eV_per_atom": 0.23, "dimensions_of_bonding": 3, "is_polar": false, "nearest_neighbours_Å": {"Li–N": 1.89, "Hf–N": 2.14, "Ce–N": 2.43}, "neighbours": {"Li": "4 N (2 at 1.89 and 2 at 1.95 Å) [LiN₄ tetrahedron]", "Ce": "8 N (2 at 2.43, 4 at 2.62 and 2 at 2.97 Å), 3 Li (1 at 2.87 and 2 at 2.97 Å), 2 Ce at 3.26 Å and 10 Hf (2 at 3.50, 4 at 3.71 and 4 at 3.75 Å) [1 more N at 3.55 Å]", "Hf": "6 N at 2.14 to 2.26 Å, 2 Li at 2.69 Å, 5 Hf (1 at 3.11, 2 at 3.23 and 2 at 3.26 Å) and 5 Ce (1 at 3.50, 2 at 3.71 and 2 at 3.75 Å) [HfN₆ octahedron, angles 85 to 95°]", "N1": "4 Hf at 2.25 Å and 2 Ce at 2.97 Å", "N2": "2 Li at 1.95 Å (113° apart), 2 Hf at 2.26 Å and 2 Ce at 2.43 Å", "N3": "1 Li at 1.89 Å, 3 Hf (1 at 2.14 and 2 at 2.23 Å) and 2 Ce at 2.62 Å"}, "shortest_distances_of_other_pairs_Å": {"Li–Li": 3.26}, "lowest_mixture_of_other_formulas": [{"formula": "LiHf2N3", "space_group": "Immm", "share_of_atoms": 0.75, "formation_energy_eV_per_atom": -1.78, "structure_is_by_analogy": true}, {"formula": "CeN", "space_group": "Fm-3m", "share_of_atoms": 0.25, "formation_energy_eV_per_atom": -1.7, "structure_is_from": "the Materials Project"}], "energy_above_that_mixture_meV_per_atom": 4}, "notes_on_the_results": {"notes": ["Through its 4 N, Li shares edges with 3 Ce and 4 Hf, and corners with 2 Li (Li–N–Li 113°), 2 Ce and 2 Hf. Through its 8 N, Ce shares faces with 2 Ce, edges with 3 Li and 10 Hf, and corners with 2 Li, 2 Ce and 4 Hf. Through its 6 N, Hf shares edges with 2 Li, 5 Ce and 5 Hf, and corners with 1 Li, 2 Ce and 3 Hf (Hf–N–Hf 140 to 180°).", "The magnetic order is undecided, since an order that lay near or below parallel spins in rougher runs has no final run on this structure.", "Its electrons could fill whole bands, but these overlap the next by at least 1.19 eV."]}, "run_times": {"relaxation_and_ground_state": ["The learned potential PET-MAD, first guess at the structure, which DFT may not use (16 atoms): 14 s on 4 vCPUs (AMD EPYC).", "r²SCAN single point (16 atoms, 80 k-points, spin-polarised): 22 s on 4 vCPUs (AMD EPYC).", "r²SCAN single point, 7 runs (spin-polarised): from 10 s (16 atoms, 192 k-points, light settings) to 1.9 min (64 atoms, 48 k-points, light settings) on 16 vCPUs, summing to 6.9 min.", "r²SCAN single point, 2 runs (32 atoms, 96 k-points, spin-polarised, light settings): 88 s to 2.7 min each on 32 vCPUs (AMD EPYC).", "r²SCAN relaxation (16 atoms, 192 k-points, spin-polarised, 7 steps): 61 s on 16 vCPUs (AMD EPYC).", "r²SCAN single point (16 atoms, 192 k-points, light settings): 7 s on 4 vCPUs (AMD EPYC).", "r²SCAN single point, 10 runs (spin-polarised): from 14 s (32 atoms, 96 k-points, light settings) to 5.9 min (32 atoms, 320 k-points) on 16 vCPUs, summing to 13 min.", "r²SCAN relaxation, 6 runs (32 atoms, spin-polarised): from 28 s (108 k-points, 5 steps) to 23 min (120 k-points, 8 steps) on 16 vCPUs, summing to 47 min.", "r²SCAN single point with band energies (16 atoms, 528 k-points, bands at 559 k-points, spin-polarised): 2.2 min on 16 vCPUs (AMD EPYC).", "r²SCAN single point with density of states (16 atoms, 120 k-points, 960-point k-mesh for the density of states, spin-polarised): 26 s on 16 vCPUs (AMD EPYC).", "r²SCAN+SOC single point with density of states (16 atoms, 120 k-points, 960-point k-mesh for the density of states): 3.0 min on 16 vCPUs (Intel Xeon).", "Together these used 22 vCPU-hours."]}}